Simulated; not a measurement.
{"formula": "SrCaMgCl6", "space_group": "P-31c", "property": "Bader charges", "method": {"name": "r²SCAN+rVV10, with Bader's analysis of the density", "program": "our DFT code", "known_error": "In our tests on over 100 crystals, our DFT code's and VASP's mean charges of an element differed by 0.01 e in the median, and by about 0.3 e at most, in perchlorates, where our DFT code's match a calculation with all the electrons."}, "notes": ["A Bader charge is not an oxidation state: in a salt it's usually smaller, and in an alloy it also counts how the atoms share the space.", "Our own script averages the atoms' charges, and gives any maximum of the density on a bond between two like atoms of a non-metal or metalloid to those atoms.", "The remaining notes are on the crystal's structure and ground state.", "The gap of a halide in r²SCAN+rVV10 is typically 25 to 35% too narrow, by our tests."], "structure": {"cell": {"a": 6.729, "c": 12.299}, "sites": [["Sr", "2b", 0, 0, 0], ["Ca", "2c", "1/3", "2/3", 0.25], ["Mg", "2d", "2/3", "1/3", 0.25], ["Cl", "12i", 0.0237, 0.3675, 0.6324]], "relaxed_in": "r²SCAN+rVV10", "starting_structure": "a calculated one from the Alexandria database"}, "values": {"mean_charges_e": {"Sr": 1.66, "Ca": 1.6, "Mg": 1.74, "Cl": -0.83}, "mean_basin_volumes_Å3": {"Sr": 19.2, "Ca": 13.0, "Mg": 5.5, "Cl": 33.7}}, "ground_state": {"method": "r²SCAN+rVV10", "program": "our DFT code", "energy_above_hull_meV_per_atom": 30, "magnetic_order": "none"}, "run_times": {"this_property": ["Our DFT code, r²SCAN+rVV10 single point with Bader charges (18 atoms, 108 k-points): 7 s on 16 vCPUs (AMD EPYC)."]}}